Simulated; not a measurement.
{"formula": "K4CrNp3S8", "space_group": "R-3m", "property": "magnetic ground state among collinear orders", "method": {"name": "r²SCAN+rVV10", "program": "dft", "known_error": "On compounds of Ce, Yb and the actinides in our tests, it told rightly whether a magnet has a net moment or is an antiferromagnet in 29 of 41, and gave moments to 30 of 43 that have no magnetic order."}, "notes": ["The moments are spins alone, and a site's is that within a sphere whose radius is about 0.4 of its atom's shortest bond.", "A label such as S1 counts that element's sites, in the structure's order.", "The values with spin–orbit coupling rest on a further run, with no atom moved and the spins started along c. All the others leave it out. A small change in an actinide's spin doesn't show that the coupling matters little.", "A partly filled 5f shell has several states in r²SCAN, and a calculation can end in one that is up to 0.1 eV per atom above the lowest, with another gap and another ranking of the magnetic orders.", "The moments on neptunium are the spins alone, without the orbital moment, which opposes the spin and is usually as large or larger. The real moments on neptunium, and their order, may be quite different, or they may vanish.", "r²SCAN puts the filled 5f levels of neptunium too high and the empty ones too low, so the real gap may be much wider than r²SCAN's."], "caution": "Some of these results are doubtful; see the notes after them.", "values": {"magnetic_order": "ferromagnetic", "kind_of_order_is_decided_in_this_method": false, "net_moment_μB_per_formula_unit": 15.0, "magnetisation_T": 0.43, "site_moments_μB": {"Cr": 3.27, "Np": 3.55, "S1": -0.03, "S2": -0.06}, "with_spin_orbit": {"sizes_of_spin_moments_μB": {"Cr": 3.32, "Np": 3.38}, "net_spin_moment_μB_per_formula_unit": 14.61}, "without_it_on_the_same_k_points": {"sizes_of_spin_moments_μB": {"Cr": 3.27, "Np": 3.55}, "net_spin_moment_μB_per_formula_unit": 15.0}, "list_of_orders": [{"order": "spins opposed in none of the Cr–Np pairs at 4.01 Å, none of the Np–Np pairs at 4.01 Å and all of the Cr–Np pairs at 7.64 Å", "energy_meV_per_magnetic_atom": 0.0}, {"order": "parallel spins", "energy_meV_per_magnetic_atom": 0}, {"order": "spins opposed in 1/3 of the Cr–Np pairs at 4.01 Å, 1/3 of the Np–Np pairs at 4.01 Å and 5/6 of the Cr–Np pairs at 7.64 Å", "energy_meV_per_magnetic_atom": 20}, {"order": "Cr opposed to Np (spins opposed in all of the Cr–Np pairs at 4.01 Å, none of the Np–Np pairs at 4.01 Å and all of the Cr–Np pairs at 7.64 Å)", "energy_meV_per_magnetic_atom": 45}]}, "structure": {"cell": {"a": 8.014, "c": 21.855}, "sites": [["K", "3a", 0, 0, 0], ["K", "9e", 0.5, 0, 0], ["Cr", "3b", 0, 0, 0.5], ["Np", "9d", 0.5, 0, 0.5], ["S", "6c", 0, 0, 0.2376], ["S", "18h", 0.1567, 0.8433, 0.5665]], "relaxed_in": "r²SCAN+rVV10", "starting_structure": "a calculated one from the Alexandria database"}, "ground_state": {"method": "r²SCAN+rVV10", "program": "dft", "energy_above_hull_meV_per_atom": 50}, "notes_on_the_results": {"notes": ["By their coarse meshes of k-points, the list's energies can be several meV off.", "The magnetic order is undecided, since the lowest states are too close to rank with confidence. One of them has opposed spins and no net moment, and the values are for another.", "This is the lowest state found from ten collinear starts. The list's distances and energies, per Cr or Np atom, are from rougher runs with fewer k-points, on the structure relaxed from parallel spins. With the full k-points, and relaxed only where that promised a gain, the best other state lies within 0.1 meV per Cr or Np atom of it. The list leaves out further states, from +20 up.", "The Cr ions lie on a symmetry axis and, by a rough count from the net moment, may have their d level partly filled, and no run started from a Jahn–Teller distortion that alternates from ion to ion. So r²SCAN+rVV10 could have missed a gap that needs such a distortion, or an order of the orbitals or charges."]}}